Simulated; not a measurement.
{"formula": "K2Na3SiP3", "space_group": "Pnma", "property": "relaxed structure and formation energy", "method": {"name": "r²SCAN+rVV10", "program": "dft", "known_error": "On compounds with a large volume per atom in our tests, it missed measured formation enthalpies by 0.06 eV per atom and volumes by 1.7% on average. Its competing phases and elements may have used any of our builds. Put on one zero, their energies agreed within 0.13 meV per atom in nine of ten, but about one magnetic run in fifty ended in another state."}, "notes": ["A learned potential took the relaxation's first steps, and DFT finished it. No distortion of lower symmetry was looked for, except any that an order of spins or orbitals brings, so the crystal may be unstable against one.", "The hull is built from a list of measured and predicted phases of these elements, in the same method. Most of those were relaxed by a learned potential and then loosely by DFT, which in a few left the potential's cell as it was.", "A label such as K1 counts that element's sites, in the structure's order.", "Our list of phases has no other structure of this formula, so none was compared."], "caution": "Some of these results are doubtful; see the notes after them.", "structure": {"cell": {"a": 14.48, "b": 4.707, "c": 13.172}, "sites": [["K", "4c", 0.0104, 0.25, 0.1401], ["K", "4c", 0.3038, 0.25, 0.5582], ["Na", "4c", 0.059, 0.25, 0.4291], ["Na", "4c", 0.0868, 0.25, 0.6795], ["Na", "4c", 0.2568, 0.25, 0.2664], ["Si", "4c", 0.2967, 0.25, 0.9143], ["P", "4c", 0.1477, 0.25, 0.8918], ["P", "4c", 0.3573, 0.25, 0.0664], ["P", "4c", 0.3889, 0.25, 0.7847]], "relaxed_in": "r²SCAN+rVV10", "before_relaxation": {"source": "a measured one from the Crystallography Open Database", "space_group": "Pnma", "cell": {"a": 14.58, "b": 4.75, "c": 13.02}, "sites": [["K", "4c", 0.0132, 0.25, 0.1341], ["K", "4c", 0.2984, 0.25, 0.5599], ["Na", "4c", 0.0594, 0.25, 0.4286], ["Na", "4c", 0.0842, 0.25, 0.684], ["Na", "4c", 0.257, 0.25, 0.2648], ["Si", "4c", 0.2958, 0.25, 0.9157], ["P", "4c", 0.1475, 0.25, 0.8992], ["P", "4c", 0.3594, 0.25, 0.0674], ["P", "4c", 0.3848, 0.25, 0.782]]}}, "values": {"formation_energy_eV_per_atom": -0.563, "energy_above_hull_meV_per_atom": 0, "cohesive_energy_eV_per_atom": 2.86, "band_gap_eV": 1.07, "gap_is_direct": false, "least_direct_gap_eV": 1.11, "density_g_per_cm3": 1.98, "volume_Å3_per_atom": 24.94, "magnetic_order": "none", "dimensions_of_bonding": 3, "is_polar": false, "nearest_neighbours_Å": {"Si–P": 2.17, "Na–P": 2.9, "K–P": 3.23}, "neighbours": {"K1": "5 P (2 at 3.31, 2 at 3.36 and 1 at 3.83 Å), 2 Na at 3.63 Å and 2 K at 3.73 Å [1 more P at 4.46 Å]", "K2": "5 P (1 at 3.23, 2 at 3.29 and 2 at 3.32 Å) [distorted KP₅ square pyramid]", "Na1": "5 P (1 at 2.92, 2 at 3.12 and 2 at 3.21 Å) and 2 Si at 3.15 Å", "Na2": "4 P (3 at 2.90 and 1 at 2.93 Å) [NaP₄ tetrahedron, angles 98 to 114°]", "Na3": "5 P (1 at 3.01, 2 at 3.17 and 2 at 3.19 Å) and 2 Si at 3.15 Å", "Si": "3 P (1 at 2.17, 1 at 2.18 and 1 at 2.19 Å) [SiP₃ trigonal plane]", "P1": "1 Si at 2.18 Å, 3 Na (1 at 2.93 and 2 at 3.19 Å) and 5 K (2 at 3.29, 2 at 3.31 and 1 at 3.83 Å)", "P2": "1 Si at 2.19 Å, 6 Na at 2.90 to 3.21 Å and 2 K at 3.32 Å", "P3": "1 Si at 2.17 Å, 5 Na (1 at 2.90, 2 at 3.12 and 2 at 3.17 Å) and 3 K (1 at 3.23 and 2 at 3.36 Å)"}, "shortest_distances_of_other_pairs_Å": {"Na–Na": 3.32, "K–Si": 3.35, "K–Na": 3.53}, "lowest_mixture_of_other_formulas": [{"formula": "K3Na2SiP3", "space_group": "Cmce", "share_of_atoms": 0.667, "formation_energy_eV_per_atom": -0.564, "structure_is_by_analogy": true}, {"formula": "Na5SiP3", "space_group": "P2_1/c", "share_of_atoms": 0.333, "formation_energy_eV_per_atom": -0.544, "structure_is_from": "the Materials Project"}], "energy_above_that_mixture_meV_per_atom": -6}, "measured": ["Measured at an unlisted temperature: a = 14.580 Å, b = 4.750 Å and c = 13.020 Å (Zeitschrift für Kristallographie 197, 275, 1991; COD 1008466). The relaxed volume is 0.4% smaller. In the measured cell, the relaxed fractional coordinates put every atom within 0.10 Å of its measured place.", "Measured: volume 25.05 Å³/atom (diffraction)."], "notes_on_the_results": {"notes": ["Through its 5 P, Na1 shares edges with 8 Na and 2 Si, and corners with 7 Na (Na–P–Na 118 to 141°) and 1 Si. Through its 4 P, Na2 shares edges with 5 Na, and corners with 6 Na (Na–P–Na 108 to 141°) and 4 Si. Through its 5 P, Na3 shares edges with 5 Na and 2 Si, and corners with 7 Na (Na–P–Na 118 to 140°) and 1 Si. Through its 3 P, Si shares edges with 4 Na, and corners with 6 Na. That count leaves out K.", "The formation energy is relative to bcc K, bcc Na, diamond Si and black P (measured enthalpies usually start from red P or else from white P, which lies higher).", "The relaxed crystal is itself among the listed phases, one from the Materials Project, and the Materials Project or the COD lists a sample in its space group.", "No moments survive from a start with parallel spins.", "The band gap is indirect, from a point near k = (0.24, 0.22, 0.03) to the zone-boundary point k = (0, 0.5, 0). The least direct gap lies at the zone-boundary point k = (0, 0.5, 0). Here k is in the reciprocal axes of the conventional cell.", "At its size, the gap in r²SCAN+rVV10 is typically 20 to 40% too narrow, by our tests, and can be under half the real one."]}, "run_times": {"relaxation_and_ground_state": ["The learned potential PET-MAD, first guess at the structure, which DFT may not use (36 atoms): 11 s on 4 vCPUs (Intel Xeon).", "r²SCAN+rVV10 single point, 2 runs (36 atoms): 18 s (12 k-points, spin-polarised) and 23 s (60 k-points) on 16 vCPUs (AMD EPYC).", "r²SCAN+rVV10 relaxation (36 atoms, 12 k-points, 5 steps): 21 s on 16 vCPUs (AMD EPYC).", "r²SCAN+rVV10 single point with band energies, 3 runs (36 atoms, 12 k-points): from 16 s (bands at 15 k-points) to 27 s (bands at 38 k-points) on 16 vCPUs (AMD EPYC), summing to 64 s.", "Together these used 34 vCPU-minutes."]}}